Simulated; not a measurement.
{"subject": "Segregation of B as an interstitial to the coincidence interface of tetragonal MoSi2(110) with Ru(0001)", "series": ["Guests as interstitials at the coincidence interface of tetragonal MoSi2(110) with Ru(0001), in which the guest changes", "B as an interstitial at the interfaces of MoSi2 (C11b), in which the other material or the faces that meet changes"], "method": "Plane-wave PAW r²SCAN, at a cutoff of 450 eV, with no spin–orbit coupling, zero-point energy or entropy. The periodic cell has 202 sites and one guest for every 1.24 nm² of the interface, 11.9 Å from its images. Its size is fixed, and its second interface, whose atoms are held, is 13.5 Å away across the MoSi2. The learned potential PET-MAD proposed forms at the interface from 66 starts. r²SCAN relaxed 6 of those forms, mostly the likeliest to be lowest. The perfect crystal, in a cell of 81 sites, was searched likewise. Throughout, the perfect crystal included, the guest is an added atom. It may prefer another sort of site, which isn't compared here. A guest beside a vacancy wasn't tried, and a large one may lie lower there. Nor was it tried on the sites of the Ru or inside that, where it may lie lower. Relaxations ran to 0.015 eV/Å, looser than the program's default, on 4 k-points with a Gaussian smearing of 0.25 eV. Each energy is a single point on 21 k-points, at a smearing of 0.15 eV, with a search for lower electronic states, extrapolated to no smearing. In those the program solves a few k-points and interpolates to the rest, which isn't its default, and the search's trials take a coarser mesh. The other cells' meshes are about as dense. The other methods are such single points on r²SCAN's lowest structures, scaled to their own volume of MoSi2: PBEsol (360 eV, lengths × 0.9978) and RPBE (360 eV, lengths × 1.0101). Neighbours are an element's atoms up to 1.25 times as far as its nearest. A segregation energy is a form's energy less that of the guest's lowest form in the perfect crystal, so a negative one means that the interface binds it. The perfect crystal's lowest form was also relaxed in r²SCAN in a cell of 432 sites. That changes its lowest energy by -0.38 eV in r²SCAN, -0.33 eV in PBEsol and -0.31 eV in RPBE, and the segregation energies count from there. Whether the guest would dissolve or precipitate isn't tested.", "known_errors": "In our tests on 6 cases at interfaces, twice the area moved the lowest segregation energy by 0.04 eV on average (8% of the mean size, and at most 0.11 eV), and the change in the work of separation by 0.07 eV on average (8% of the mean size, and at most 0.18 eV). Harder searches on other potentials found a form over 0.05 eV lower, in the bulk or at the interface, in none of 20 random cases, and on the faces in 4 of 20. None of those tests had a compound wire or SiO2. An added guest in a conducting compound has many forms. In MoSi2 and WSi2 a defect's energy can converge slowly with the cell's size. So a weak binding's sign may differ at a lower coverage. ", "lab_check": "Too few measurements could be compared to pass or fail our segregation energies at interfaces. Against the only one, a loosely measured enthalpy at Al's interface with Al₂O₃, r²SCAN bound the guest too weakly, by 57% of the measured size.", "clean_interface": {"method": "r²SCAN", "surface_cells_of_wire_and_partner": [7, 19], "angle_between_their_shortest_lattice_vectors_deg": 4.2, "wire_strain_percent": 0, "partner_principal_strains_percent": [1.6, 1.3], "wire_thickness_A": 13.5, "partner_thickness_A": 8.6, "wire_atoms_in_a_full_layer": 21, "wire_atoms_added_at_the_interface": 0, "wires_outer_layers": [{"atoms": 21, "spacing_from_the_partners_first_layer_A": 2.22}], "pairs_across_the_interface": {"Mo-Ru": {"shortest_A": 2.49, "within_3.6_A": {"pairs_per_nm2": 21.8, "mean_A": 2.98}}, "Si-Ru": {"shortest_A": 2.32, "within_3.08_A": {"pairs_per_nm2": 26.6, "mean_A": 2.64}}}, "work_of_separation_J_m2": 4.24, "work_of_parting_one_layer_within_the_wire_J_m2": 3.73, "found_by": "learned potentials' searches over translations and the number of the wire's formula units, with the lowest forms relaxed in r²SCAN. The orientation and termination were chosen, and the interface was kept sharp."}, "in_the_perfect_crystal": [{"form": "interstitial", "r²SCAN": {"nearest_site_of_the_clean_cell_A": 1.73, "guest_to_neighbours_A": {"Si": [1.99, 1.99, 1.99, 1.99], "Mo": [2.49, 2.49, 2.49, 2.49]}, "guest_Voronoi_volume_A3": 8.9, "largest_move_of_the_host_A": 0.26, "guest_Bader_charge_e": -2.36}}], "at_the_interface": [{"form": "interstitial, on the plane", "such_places_per_nm2": 0.81, "r²SCAN": {"nearest_site_of_the_clean_cell_A": 1.63, "guest_to_neighbours_A": {"Si": [1.96, 1.99], "Ru": [2.01, 2.1, 2.12], "Mo": [2.32, 2.74]}, "guest_Voronoi_volume_A3": 9.1, "largest_move_of_the_host_A": 0.33, "guest_Bader_charge_e": -1.23, "segregation_energy_eV": -1.75}}, {"form": "interstitial, on the plane", "such_places_per_nm2": 0.81, "r²SCAN": {"nearest_site_of_the_clean_cell_A": 1.54, "guest_to_neighbours_A": {"Si": [1.95, 1.99], "Ru": [2.03, 2.11, 2.13], "Mo": [2.39, 2.61]}, "guest_Voronoi_volume_A3": 9.1, "largest_move_of_the_host_A": 0.43, "guest_Bader_charge_e": -1.27, "segregation_energy_eV": -1.72}}, {"form": "interstitial, 0.2 Å from the plane, towards the Ru", "such_places_per_nm2": 0.81, "r²SCAN": {"nearest_site_of_the_clean_cell_A": 1.71, "guest_to_neighbours_A": {"Ru": [1.97, 1.98, 2.01], "Si": [2.0, 2.46], "Mo": [2.13]}, "guest_Voronoi_volume_A3": 9.2, "largest_move_of_the_host_A": 0.3, "guest_Bader_charge_e": -0.52, "segregation_energy_eV": -1.57}}, {"form": "interstitial, 0.2 Å from the plane, towards the Ru", "such_places_per_nm2": 0.81, "r²SCAN": {"nearest_site_of_the_clean_cell_A": 1.7, "guest_to_neighbours_A": {"Ru": [1.98, 1.98, 1.99], "Si": [2.0], "Mo": [2.13]}, "guest_Voronoi_volume_A3": 9.2, "largest_move_of_the_host_A": 0.32, "guest_Bader_charge_e": -0.48, "segregation_energy_eV": -1.5}}, {"form": "interstitial, on the plane", "such_places_per_nm2": 0.81, "r²SCAN": {"nearest_site_of_the_clean_cell_A": 1.65, "guest_to_neighbours_A": {"Ru": [1.97, 2.05, 2.08], "Si": [2.0, 2.08], "Mo": [2.33, 2.83]}, "guest_Voronoi_volume_A3": 9.2, "largest_move_of_the_host_A": 0.36, "guest_Bader_charge_e": -0.92, "segregation_energy_eV": -1.31}}, {"form": "interstitial, on the plane", "such_places_per_nm2": 0.81, "r²SCAN": {"nearest_site_of_the_clean_cell_A": 1.6, "guest_to_neighbours_A": {"Ru": [1.95, 2.05, 2.06], "Si": [2.07, 2.17], "Mo": [2.09]}, "guest_Voronoi_volume_A3": 9.1, "largest_move_of_the_host_A": 0.35, "guest_Bader_charge_e": -0.61, "segregation_energy_eV": -1.24}}], "lowest_form": {"segregation_energy_eV": {"r²SCAN": -1.75, "PBEsol": -1.71, "RPBE": -1.68}, "agreement": "The methods agree on the sign. In r²SCAN, PBEsol and RPBE the interface binds the guest. They span 0.07 eV, or 4% of the largest."}, "cohesion": {"method": "The cell is parted between its two materials by 13 Å of vacuum, with a dipole correction, and relaxed. The change in the work of separation is the guest's energy on the faces less that in its lowest form at the interface (Rice and Wang's measure), so a positive one strengthens it and a negative one embrittles it. This is ideal brittle parting, with no plasticity, and it matters only as far as the guest gathers there. r²SCAN relaxed 7 of the potential's forms on the faces. The two materials stay joined at the cell's second interface.", "lab_check": "This sort missed its lab check, of the sign of a guest's effect on adhesion. With the guest in the lowest form that counted on either face, r²SCAN (in some cases r²SCAN+rVV10) had the right sign in 12 of 13 cases where it lowers a measured adhesion, and in 6 of 11 where it raises one (3 of 11 before we found values on oxides' faces unsound, and stopped counting them). With the guest kept on the wire's face those were 9 of 13 and 9 of 11. Most of the measurements are loose, and a bare face can be far more reactive than a real one.", "with_the_guest_on_the_face_of_the_wire": {"form": "added, 1.0 Å beyond the outermost plane of the face of MoSi2", "r²SCAN": {"guest_to_neighbours_A": {"Si": [1.87, 1.87], "Mo": [2.41, 2.41]}, "largest_move_of_the_host_A": 0.31, "guest_Bader_charge_e": -1.88, "change_in_work_function_eV": 0.34, "segregation_energy_eV": -1.52}, "change_in_work_of_separation_eV_per_guest": {"r²SCAN": 0.23, "PBEsol": 0.35, "RPBE": 0.18}, "at_this_coverage": {"r²SCAN": {"J_m2": 0.03, "percent_of_the_clean_work": 0.7}}, "agreement": "The methods agree on the sign. In r²SCAN, PBEsol and RPBE it raises the work of this parting, which isn't the easiest. They span 0.17 eV, or 49% of the largest."}, "with_the_guest_on_the_face_of_the_other_material": {"form": "added, 1.1 Å beyond the outermost plane of the face of Ru", "r²SCAN": {"guest_to_neighbours_A": {"Ru": [2.0, 2.0, 2.01]}, "largest_move_of_the_host_A": 0.14, "guest_Bader_charge_e": 0.03, "change_in_work_function_eV": 0.12, "segregation_energy_eV": -2.32}, "change_in_work_of_separation_eV_per_guest": {"r²SCAN": -0.58, "PBEsol": -0.47, "RPBE": -0.48}, "at_this_coverage": {"r²SCAN": {"J_m2": -0.08, "percent_of_the_clean_work": -1.8}}, "agreement": "The methods agree on the sign. In r²SCAN, PBEsol and RPBE it lowers the work of separation of the interface. They span 0.11 eV, or 19% of the largest."}, "notes_on_the_results": {"doubts": ["The clean MoSi2 parts more easily within itself, so this isn't where the joint would break, and its own atoms may also gain by staying on the other face."]}}, "structure": {"about": "The lowest form at the interface, relaxed in r²SCAN, in Å, from the guest outwards. The interface is normal to z.", "cell": [[11.283, 3.918, 0.0], [2.226, 11.755, 0.0], [-0.141, 0.486, 22.089]], "atoms": "B 0.00 0.00 0.00; Si 1.41 -0.62 -1.20; Si -1.11 0.99 -1.32; Ru -1.30 0.97 1.20; Ru 1.65 0.62 1.13; Ru 0.07 -1.72 1.25; Mo -0.98 -1.75 -1.17; Mo 1.21 2.16 -1.18; Ru -2.71 -1.40 1.12; Ru 0.18 -0.02 3.27; Ru 0.40 3.17 1.17; Si 1.25 -3.06 -0.95; Si -3.33 -0.43 -1.01; Ru 2.75 -1.84 1.29; Si 0.09 -1.13 -3.39; Si 3.40 0.94 -1.10; Si 0.12 1.51 -3.41; Si -1.01 3.50 -0.95; Mo -2.18 0.18 -3.37; Mo -3.31 2.15 -1.13; Mo 2.37 0.18 -3.38; Ru -2.56 0.15 3.26; Mo 3.56 -1.82 -1.14; Ru -1.02 2.46 3.26; Ru -1.56 -3.81 0.94; Ru -3.91 1.04 1.22; Ru -1.35 -2.33 3.28; Ru -2.31 3.39 1.17; Ru 1.72 2.21 3.25; Ru 3.14 2.84 1.06; Ru 2.94 -0.23 3.25; Ru 1.36 -2.55 3.34; Ru 4.32 0.33 0.97; Ru 1.25 -4.16 1.19; Si -3.23 -3.02 -1.04; Si -2.16 -2.42 -3.35; Si -0.94 -4.49 -1.18; Si 2.39 -2.44 -3.36; Si -2.18 2.81 -3.36; Si 1.17 4.71 -0.96; Si 2.33 2.81 -3.37; Mo 0.10 -3.72 -3.38; Si 3.44 3.55 -1.17; Mo 0.07 4.12 -3.38; Ru -1.13 0.87 5.38; Ru 0.06 -1.57 5.38; Ru 1.62 0.65 5.34; Ru -3.74 2.65 3.27; Ru -5.38 -1.12 1.27; Ru -4.11 -2.13 3.25; Si -4.44 -1.13 -3.33; Ru -4.23 -3.64 1.06; Si -4.43 1.50 -3.34; Ru -0.20 -4.74 3.25; Ru 0.55 4.69 3.32; Si 1.23 -0.46 -5.63; Si -1.06 0.84 -5.63; Si 4.63 -1.12 -3.34; Ru 4.46 2.00 3.23; Si 4.61 1.50 -3.36; Ru 2.03 5.42 1.20; Ru 4.13 -2.72 3.24; Mo -5.58 -1.81 -1.12; Mo -1.04 -1.76 -5.63; Ru -2.66 -1.46 5.28; Mo 1.21 2.15 -5.63; Ru 0.41 3.08 5.37; Ru 2.80 -1.82 5.30; Ru -2.91 -4.58 3.23; Ru 3.27 4.44 3.23; Si -2.17 -5.03 -3.36; Si 1.22 -3.08 -5.63; Si -3.29 -0.45 -5.63; Mo -3.27 -5.63 -1.12; Si 3.47 0.84 -5.63; Ru -3.84 1.08 5.35; Mo -4.42 -3.72 -3.36; Si -1.04 3.47 -5.62; Ru -2.32 3.33 5.37; Si 2.33 5.42 -3.36; Ru -1.51 -3.91 5.36; Mo 3.48 -1.77 -5.62; Ru 3.15 2.89 5.36; Mo -3.31 2.15 -5.62; Ru 1.31 -4.15 5.36; Ru 4.36 0.44 5.36; Ru -2.96 -6.23 1.27; Mo 4.60 4.10 -3.38; Mo 3.46 6.05 -1.18; Ru 4.65 5.21 1.18; Si -5.52 -4.37 -0.99; Si -1.02 -4.37 -5.61; Si -3.31 -3.08 -5.61; Si 1.19 4.76 -5.62; Si 3.48 3.47 -5.62; Si 5.74 4.71 -0.93; Ru 0.19 0.03 7.56; Ru -5.40 -1.21 5.37; Ru -4.21 -3.70 5.34; Ru -2.58 0.07 7.33; Ru 2.00 5.41 5.27; Ru -5.63 -4.37 3.24; Ru -1.30 -2.35 7.42; Ru 1.32 -2.55 7.40; Si 3.51 -4.37 -5.62; Si 0.07 -1.12 -7.89; Ru 1.72 2.27 7.46; Ru 2.95 -0.30 7.43; Si 0.09 1.52 -7.89; Ru -0.97 2.52 7.62; Ru 5.99 4.31 3.34; Mo -2.18 0.20 -7.88; Mo 2.34 0.20 -7.87; Mo 5.73 2.15 -5.62; Ru -5.73 -5.94 1.04; Si -4.39 -6.32 -3.33; Si -2.16 -2.41 -7.88; Si 2.36 -2.41 -7.88; Mo -3.29 -5.68 -5.62; Si -2.20 2.80 -7.89; Si 2.32 2.81 -7.89; Ru -4.05 -2.09 7.40; Mo 0.09 -3.72 -7.87; Ru -3.01 -6.16 5.37; Ru 0.62 4.69 7.32; Ru -4.44 -6.83 3.28; Ru 4.67 5.18 5.34; Si 4.57 6.70 -3.39; Ru -3.70 2.58 7.55; Ru 4.08 -2.65 7.34; Ru -0.13 -4.73 7.42; Mo 0.07 4.12 -7.88; Ru 4.84 6.77 3.25; Ru 4.50 2.03 7.47; Mo 3.46 6.07 -5.63; Si -5.53 -4.37 -5.61; Si -5.49 -7.08 -1.06; Ru -5.23 0.36 7.45; Si -4.44 -1.11 -7.88; Si -4.43 1.51 -7.89; Si 4.59 -1.12 -7.89; Ru 3.23 4.51 7.41; Si 4.61 1.51 -7.88; Ru -2.24 4.89 7.58; Ru -2.95 -4.61 7.52; Si 5.71 4.76 -5.63; Si 5.66 7.34 -1.19; Si -2.18 -5.03 -7.88; Mo -4.43 -3.72 -7.88; Si -0.03 -0.72 9.78; Ru 6.28 7.48 1.09; Ru -5.73 -5.96 5.35; Si 2.33 5.43 -7.88; Mo 4.61 -3.72 -7.88; Si 0.02 1.94 9.68; Si 2.24 -1.90 9.55; Mo 4.59 4.11 -7.88; Mo -2.29 0.73 9.71; Si -2.35 -1.87 9.56; Mo 2.19 0.69 9.76; Si 1.22 -0.45 -10.13; Si -1.06 0.86 -10.15; Mo -0.06 -3.21 9.78; Ru -5.64 -4.40 7.45; Mo -1.06 -1.75 -10.12; Si 2.17 3.34 9.60; Si -2.36 3.31 9.59; Mo 1.19 2.18 -10.14; Si -5.55 -6.99 -5.62; Si 4.40 -0.61 9.58; Si -4.56 -0.65 9.59; Si 1.22 -3.07 -10.15; Mo -6.65 -7.65 -3.36; Si 3.43 0.84 -10.10; Si -3.30 -0.44 -10.18; Mo -0.14 4.65 9.72; Si -1.07 3.47 -10.17; Mo 3.48 -1.76 -10.12; Mo -3.31 2.15 -10.14; Si -4.63 1.95 9.66; Si 2.12 -4.44 9.77; Si 4.40 1.98 9.87; Si -2.26 -4.50 9.78; Si -4.41 -6.33 -7.88; Si -1.02 -4.36 -10.11; Si -3.31 -3.06 -10.15; Ru 6.25 7.45 5.37; Mo 4.45 -3.28 9.72; Mo -4.60 -3.22 9.74; Ru 4.89 6.69 7.60; Si 3.46 3.47 -10.15; Si 1.17 4.77 -10.17; Si 4.57 6.72 -7.89; Si 2.16 5.87 9.55; Si 3.49 -4.37 -10.14; Mo 4.43 4.57 9.72; Mo 5.73 2.17 -10.13; Mo -3.31 -5.67 -10.14; Si -4.61 -5.74 9.67; Mo 3.44 6.06 -10.13; Si -5.57 -4.37 -10.14; Si 5.70 4.77 -10.15; Si -5.57 -6.99 -10.16"}, "run_times": ["relaxations with the learned potential PET-MAD, which propose the guest's sites, 4 runs (81 to 202 atoms): 136 to 418 s each on 16 vCPUs (AMD EPYC, Intel Xeon).", "r²SCAN relaxation, 3 runs (81 to 82 atoms): 65 to 219 s each on 8 vCPUs (AMD EPYC, Intel Xeon).", "r²SCAN single point, with a search for lower electronic states, in the DFT code, 4 runs (81 to 82 atoms): 230 to 358 s each on 8 vCPUs (AMD EPYC).", "PBEsol stresses of the perfect crystal, for its lattice, in the DFT code (3 atoms): 20 s on 16 vCPUs (AMD EPYC).", "PBEsol single point, with a search for lower electronic states, in the DFT code, 4 runs (81 to 82 atoms): 78 to 359 s each on 8 vCPUs (AMD EPYC, Intel Xeon).", "RPBE stresses of the perfect crystal, for its lattice, in the DFT code (3 atoms): 19 s on 16 vCPUs (AMD EPYC).", "RPBE single point, with a search for lower electronic states, in the DFT code, 4 runs (81 to 82 atoms): 99 to 116 s each on 8 vCPUs (AMD EPYC).", "r²SCAN relaxation, 8 runs (202 to 203 atoms): 228 to 848 s each on 16 vCPUs (AMD EPYC, Intel Xeon).", "r²SCAN single point, with a search for lower electronic states, in the DFT code, 2 runs (202 atoms): 53 to 83 s each on one H200.", "r²SCAN single point, with a search for lower electronic states, in the DFT code, 6 runs (203 atoms): 1,178 to 4,033 s each on 16 vCPUs (AMD EPYC, Intel Xeon).", "PBEsol single point, with a search for lower electronic states, in the DFT code (203 atoms): 577 s on 16 vCPUs (Intel Xeon).", "PBEsol single point, with a search for lower electronic states, in the DFT code, 2 runs (202 atoms): 26 to 37 s each on one H200.", "RPBE single point, with a search for lower electronic states, in the DFT code (203 atoms): 939 s on 16 vCPUs (AMD EPYC 9755).", "RPBE single point, with a search for lower electronic states, in the DFT code, 2 runs (202 atoms): 26 to 37 s each on one H200.", "r²SCAN relaxation (202 atoms): 16 s on one H200.", "r²SCAN relaxation, 10 runs (202 to 433 atoms): 18 to 31 s each on one H100.", "r²SCAN single point, with a search for lower electronic states, in the DFT code, 5 runs (203 to 433 atoms): 57 to 81 s each on one H100.", "PBEsol single point, with a search for lower electronic states, in the DFT code, 5 runs (203 to 433 atoms): 23 to 43 s each on one H100.", "RPBE single point, with a search for lower electronic states, in the DFT code, 5 runs (203 to 433 atoms): 20 to 42 s each on one H100.", "rev-vdW-DF2 stresses of the perfect crystal, for its lattice, in the DFT code (3 atoms): 36 s on 16 vCPUs (Intel Xeon).", "rev-vdW-DF2 single point, with a search for lower electronic states, in the DFT code, 2 runs (81 to 82 atoms): 112 to 179 s each on 8 vCPUs (AMD EPYC, Intel Xeon).", "rev-vdW-DF2 single point, with a search for lower electronic states, in the DFT code, 2 runs (432 to 433 atoms): 22 to 34 s each on one H100."]}